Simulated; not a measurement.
{"formula": "Ba2AsTe5", "space_group": "Cm", "property": "orbital make-up of the electronic states", "method": {"name": "r²SCAN+rVV10, with Löwdin's projections of the states", "program": "our DFT code", "known_error": "In our tests on 61 crystals, our DFT code and VASP agreed within 0.05 eV on a centre and 1 point on a share nine times in ten, but another choice of orbitals often changes a share by 10 to 60% of itself, and typically moves a centre by 0.1 eV, or by 0.3 for an early metal's d and 0.7 for a metal's p."}, "notes": ["Our DFT code projects the states on free atoms' orbitals, made orthogonal by Löwdin's method, and our own script averages over energy, so counts and shares are approximate.", "A shell's centre is the mean energy of the middle 80% of its filled states, over all its element's atoms, and its marks are the means around their 10% and 90% points. Its count includes its share of the bonds, so a formally empty shell has one too.", "Energies are from the Fermi level, and states are counted down to −17 eV. A shell may have gaps between its marks, so its centre is a mean and needn't be a level. Weight in a distant band can pull a mark far out, and the centre too.", "Densities of states are of both spins, and are converged to about 5%, except beside narrow peaks and in dips. Those at the Fermi level are averaged over about 0.1 eV, so beside a steep edge they take in its tail.", "The rest of the states lies in shells that aren't named, such as most elements' outer s, or in no orbital, as between the atoms. Most metals' empty p shells aren't projected on, so their neighbours' counts and shares take in part of that weight.", "The empty d shell of Ba is projected on for the shares, and not for the counts.", "The d shell of Ba is wide enough to take in part of the neighbours' states, so its weight at the Fermi level can be too high.", "These states are calculated without spin–orbit coupling, which would split Ba 5p and Te 5p."], "structure": {"cell": {"a": 8.738, "b": 11.598, "c": 7.228, "beta": 127.01}, "sites": [["Ba", "4b", 0, 0.2441, 0], ["As", "2a", 0.45, 0, 0.5536], ["Te", "2a", 0.1167, 0, 0.5426], ["Te", "2a", 0.2656, 0, 0.0113], ["Te", "2a", 0.7326, 0, 0.0003], ["Te", "4b", 0.0085, 0.2645, 0.5032]], "relaxed_in": "r²SCAN+rVV10", "starting_structure": "a calculated one from the Alexandria database"}, "values": {"filled_shells": {"Ba 5p": {"electrons_per_atom": 6.0, "centre_eV": -13.8, "lower_mark_eV": -14.0, "upper_mark_eV": -13.3}, "As 4s": {"electrons_per_atom": 1.9, "centre_eV": -11.18, "lower_mark_eV": -13.5, "upper_mark_eV": -5.1}, "As 4p": {"electrons_per_atom": 3.2, "centre_eV": -3.97, "lower_mark_eV": -9.0, "upper_mark_eV": -1.4}, "Te 5s": {"electrons_per_atom": 1.9, "centre_eV": -11.06, "lower_mark_eV": -13.3, "upper_mark_eV": -7.7}, "Te 5p": {"electrons_per_atom": 4.6, "centre_eV": -2.61, "lower_mark_eV": -5.6, "upper_mark_eV": -1.0}}, "states_at_the_fermi_level_per_eV_per_atom": 0.28, "mean_states_per_eV_per_atom_in_ranges_from_the_fermi_level": {"−1.5 to 0 eV": 0.51, "−0.3 to 0 eV": 0.26, "0 to 0.3 eV": 0.27, "0 to 1.5 eV": 0.35}, "shares_at_the_fermi_level_percent": {"Te 5p": 66, "As 4p": 13, "Ba 5d": 7, "Te 5s": 5, "As 4s": 5, "the rest": 4}, "states_at_the_fermi_level_per_eV_per_atom_of_its_element": {"Ba 5d": 0.082, "As 4s": 0.1, "As 4p": 0.28, "Te 5s": 0.023, "Te 5p": 0.29}}, "ground_state": {"method": "r²SCAN+rVV10", "program": "our DFT code", "energy_above_hull_meV_per_atom": 102, "magnetic_order": "none"}, "notes_on_the_results": {"notes": ["Within 1.5 eV of the Fermi level the density of states, per eV and atom and averaged over about 0.1 eV, is highest (1.35) at −1.45 eV. It stays above half of that from −2.73 to −1.23 eV, which reaches beyond those 1.5 eV. Within 1.5 eV of the Fermi level it is lowest (0.15) at −0.50 eV."]}, "run_times": {"this_property": ["Our DFT code, r²SCAN+rVV10 single point with density of states, 2 runs (8 atoms, 6×6×6 k-mesh, 12×12×12 k-mesh for the density of states): 1.9 to 2.9 min each on 16 vCPUs (AMD EPYC).", "Of these, the runs added for the analysis of the shells (methods run: r²SCAN+rVV10) used 46 vCPU-minutes.", "Of these, the runs added for the analysis of the Fermi level (methods run: r²SCAN+rVV10) used 30 vCPU-minutes.", "A calculation may also rest on runs that weren't added for it."]}}